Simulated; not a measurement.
{"formula": "Sc4CoAl", "space_group": "F-43m", "property": "relaxed structure and formation energy", "method": {"name": "r²SCAN", "program": "dft", "known_error": "On magnetic metals in our tests, it missed measured formation enthalpies by 0.08 eV per atom and volumes by 2% on average. Its competing phases and elements may have used any of our builds. Put on one zero, their energies agreed within 0.13 meV per atom in nine of ten, but about one magnetic run in fifty ended in another state."}, "notes": ["A learned potential took the relaxation's first steps, and DFT finished it. No distortion of lower symmetry was looked for, except any that an order of spins or orbitals brings, so the crystal may be unstable against one.", "The hull is built from a list of measured and predicted phases of these elements, in the same method. Most of those were relaxed by a learned potential and then loosely by DFT, which in a few left the potential's cell as it was.", "In our tests the cohesive energies of 22 transition metals missed by 0.4 eV per atom on average, and a compound carries its elements' errors in proportion.", "The states at the Fermi level are averaged over about 0.1 eV.", "A label such as Sc1 counts that element's sites, in the structure's order.", "The formation energy is relative to hcp Sc (ferromagnetic in r²SCAN, unlike the real metal; the moments lower that metal by about 40 meV per Sc atom), ferromagnetic fcc Co (lower in r²SCAN than its usual form) and fcc Al.", "Our list of phases has no other structure of this formula, so none was compared.", "r²SCAN puts the magnetic metals Cr, Fe and Co too low in energy beside many of their compounds, so one that has been made can seem unstable, most of all where that element is among its competing phases. In our tests, the formation energies of CoSb, Co₂P, Zr₂Co, HfCo₂, FeGe, FeSi and Cr₃Si lay about 0.1 to 0.2 eV per atom above measured ones, but those of Pt's alloys with Cr or Fe (CrPt₃, FePt, FePt₃ and Fe₃Pt) lay about as far below."], "caution": "Some of these results are doubtful; see the notes after them.", "structure": {"cell": {"a": 12.419}, "sites": [["Sc", "16e", 0.1, 0.1, 0.1], ["Sc", "24f", 0.3101, 0, 0], ["Sc", "24g", 0.5579, 0.25, 0.25], ["Co", "16e", 0.8908, 0.8908, 0.8908], ["Al", "16e", 0.3297, 0.3297, 0.3297]], "relaxed_in": "r²SCAN", "before_relaxation": {"source": "a calculated one from the Alexandria database", "space_group": "F-43m", "cell": {"a": 12.42}, "sites": [["Sc", "16e", 0.1005, 0.1005, 0.1005], ["Sc", "24f", 0.311, 0, 0], ["Sc", "24g", 0.5575, 0.25, 0.25], ["Co", "16e", 0.8912, 0.8912, 0.8912], ["Al", "16e", 0.3302, 0.3302, 0.3302]]}}, "values": {"formation_energy_eV_per_atom": -0.282, "energy_above_hull_meV_per_atom": 13, "cohesive_energy_eV_per_atom": 4.35, "band_gap_eV": 0.0, "states_at_fermi_level_per_eV_per_atom": 0.68, "unenhanced_sommerfeld_coefficient_mJ_per_K2_per_mol_of_atoms": 1.61, "density_g_per_cm3": 3.69, "volume_Å3_per_atom": 19.95, "magnetic_order": "ferrimagnetic", "kind_of_order_is_decided_in_this_method": false, "net_moment_μB_per_formula_unit": 0.32, "dimensions_of_bonding": 3, "is_polar": false, "nearest_neighbours_Å": {"Sc–Co": 2.55, "Al–Al": 2.8, "Sc–Al": 3.0}, "neighbours": {"Sc1": "3 Co at 2.60 Å, 3 Al at 3.11 Å and 9 Sc (3 at 3.14, 3 at 3.28 and 3 at 3.51 Å)", "Sc2": "2 Al at 3.00 Å, 10 Sc (2 at 3.14, 4 at 3.27 and 4 at 3.34 Å) and 2 Co at 3.15 Å", "Sc3": "2 Co at 2.55 Å (151° apart), 2 Al at 3.16 Å and 10 Sc (4 at 3.27, 2 at 3.28 and 4 at 3.37 Å)", "Co": "9 Sc (3 at 2.55, 3 at 2.60 and 3 at 3.15 Å)", "Al": "3 Al at 2.80 Å and 9 Sc (3 at 3.00, 3 at 3.11 and 3 at 3.16 Å) [icosahedron]"}, "shortest_distances_of_other_pairs_Å": {"Co–Co": 3.84}, "lowest_mixture_of_other_formulas": [{"formula": "Sc8CoAl3", "space_group": "P6_3mc", "share_of_atoms": 0.667, "formation_energy_eV_per_atom": -0.345, "structure_is_by_analogy": true}, {"formula": "ScCo", "space_group": "Pm-3m", "share_of_atoms": 0.222, "formation_energy_eV_per_atom": -0.295, "structure_is_from": "the Materials Project"}, {"formula": "Sc", "share_of_atoms": 0.111}], "energy_above_that_mixture_meV_per_atom": 13}, "notes_on_the_results": {"notes": ["The relaxed crystal is itself among the listed phases, one from Alexandria.", "The magnetic order is undecided, since the lowest states are too close to rank with confidence. DFT often gives a metal weak moments that the real one lacks, so this one's may not be real."]}, "run_times": {"relaxation_and_ground_state": ["The learned potential PET-OMat, first guess at the structure, which DFT may not use (24 atoms): 9 s on 4 vCPUs (AMD EPYC).", "r²SCAN single point, 2 runs (24 atoms): 15 s (5×5×5 k-mesh, light settings) and 36 s (3×3×3 k-mesh, spin-polarised) on 4 vCPUs (AMD EPYC).", "r²SCAN single point, 8 runs (spin-polarised): from 19 s (24 atoms, 128 k-points, light settings) to 3.3 min (48 atoms, 108 k-points) on 16 vCPUs (AMD EPYC), summing to 10 min.", "r²SCAN relaxation (24 atoms, 5×5×5 k-mesh, spin-polarised, 5 steps): 60 s on 16 vCPUs (AMD EPYC).", "r²SCAN single point with band energies (24 atoms, 6×6×6 k-mesh, bands at 32 k-points, spin-polarised): 73 s on 16 vCPUs (AMD EPYC).", "Together these used 3.5 vCPU-hours."]}}